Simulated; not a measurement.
{"property": "binding energies and charge levels of a defect pair", "host": "wurtzite ZnO", "formula": "ZnO", "space_group": "P6_3mc", "defect": "a vacancy of O next to an interstitial H", "symbol": "v_O–H_i", "method": "The defects' values and the gaps are calculated by DFT, and not measured. The main ones are the hybrid HSE06's, with PBE0's and r²SCAN's beside them where those were obtained. The program is the DFT code, a plane-wave PAW code, at 420 eV, with one mean-value k-point in each supercell. In every functional the cell is held at r²SCAN's lattice, and the host's sites and the distances between them are r²SCAN's. At each charge r²SCAN relaxed many starts in the small cell (sites, bonds made or broken, spins and random moves), and the best of those in the main cell. HSE06 then relaxed the best few at the charges that might be stable, with further starts where a carrier might settle on one atom. PBE0, whose gap is wider, relaxed HSE06's lowest states again. Charged cells have Kumagai and Oba's correction (Phys. Rev. B 89, 195205), by our own code, with the static permittivity. Band edges are the perfect crystal's in the same functional, a hybrid's from a coarse mesh plus r²SCAN's change to a fine one, and they aren't shifted to the measured gap. As a check of the size, r²SCAN's lowest structures were relaxed again in the large cell. There is no spin–orbit coupling, dispersion term or vibrational energy. Each run's spin is collinear and fixed. Open shells with no net spin were tried only on dangling bonds in a covalent crystal, or where some moments had turned over by themselves. Holes on separate anions were mostly tried only with parallel spins, so their net spin is undecided.", "known_error": "Against 60 measured levels of pairs, most of them in Si and none a deep one in an oxide, this method's HSE06 missed by 0.09 eV on average and by at most 0.42, so close levels or spins may be in the wrong order, and 14 of the 60 came out metastable or at or beyond a band's edge. Against 18 measured binding energies HSE06 missed by 0.21 eV on average and by at most 0.74, nearly always binding too strongly. Other functionals' values weren't checked against measurements. Levels in wide-gap oxides and nitrides are probably less sure, since they move with the share of exact exchange. The large cell moved about 95% of r²SCAN's levels and bindings by 0.09 eV or less, though it tends to move a layered host's further. Searching 61 defects again, with three times the random moves, found a lower state in HSE06 for 5 of them, by 0.2 to 0.5 eV, and at 7 of 183 stable charges.", "definitions": "The two parts are nearest neighbours of their kinds of site, and an interstitial lies beside its partner or on an atom beside it. A binding energy is the separate parts' energy less the pair's, so it's positive where they attract. At a fixed charge the parts share it in the cheapest way that their counted states allow, which may leave a hole (h⁺) or an electron (e⁻) to the crystal. At a given Fermi level each has its own stable charge, and electrons come and go at that level. A neutral defect is the lowest of its neutral state and its charged ones with their carriers given to the crystal, at the band's edge or self-trapped. Each charge has the lowest sites, shape and spin that were found for it, so a level may join states on unlike sites. Levels are thermodynamic. Stable charges, structures and unlabelled values are HSE06's. A level at or just beyond an edge is of a localised state, and may lie inside the real gap, above all where HSE06's is too narrow. Another functional's values are for the same charges, from its own valence band, and may lie outside its own gap. They're left out where no such state was obtained in it, or its lowest isn't counted. A state isn't counted if a carrier has over 30% of its weight spread on the far half of the atoms, so shallow, hydrogen-like levels are missing, and such a donor or acceptor shows as charged across the gap. Nor is one in which the host breaks down at an extreme charge, by joining its anions with more holes than the parts bring or by further atoms leaving their sites, though most that have a milder charge's shape do count, as do most pairs with v_O at +2. Such states weren't searched in full. A state's energy is its cell's less the perfect cell's, with its electrons exchanged at the valence band's top and no reservoir for its atoms. Its nearest atoms are in Å from its middle. An atom's moment is the spin in its share of the cell, which can be a neighbour's dangling bond's. A small v is a vacancy.", "band_gap_eV": {"HSE06": 2.53, "PBE0": 3.21, "r2SCAN": 1.24}, "binding_energies": {"at_fixed_charge": [{"reaction": "v_O(+2) + H_i(+1) → v_O–H_i(+3)", "binding_eV": {"HSE06": -0.66, "PBE0": -0.66, "r2SCAN": -0.63, "r2SCAN_in_the_large_cell": -0.7}}, {"reaction": "v_O(0) + H_i(+1) → v_O–H_i(+1)", "binding_eV": {"HSE06": 0.85, "PBE0": 0.86, "r2SCAN": 0.83, "r2SCAN_in_the_large_cell": 0.82}}], "by_fermi_level_in_HSE06": [{"fermi_level": "the valence band's top", "reaction": "v_O(+2) + H_i(+1) → v_O–H_i(+3)", "binding_eV": {"HSE06": -0.66}}, {"fermi_level": "mid-gap", "reaction": "v_O(+2) + H_i(+1) + 2 e⁻ → v_O–H_i(+1)", "binding_eV": {"HSE06": 0.13}}, {"fermi_level": "the conduction band's bottom", "reaction": "v_O(0) + H_i(+1) → v_O–H_i(+1)", "binding_eV": {"HSE06": 0.85}}], "between_neutral_defects_in_HSE06": {"binding_eV": {"HSE06": 0.85}, "with_their_carriers_in_the_crystal": ["v_O–H_i(+1)", "H_i(+1)"]}}, "stable_charges_in_HSE06": [3, 1], "charge_transition_levels": [{"transition": "(+3/+1)", "above_valence_band_eV": {"HSE06": 0.87, "PBE0": 1.24, "r2SCAN": -0.06, "r2SCAN_in_the_large_cell": -0.1}, "below_conduction_band_in_HSE06_eV": 1.66}], "levels_of_metastable_charges_between": [{"transition": "(+3/+2)", "above_valence_band_eV": {"HSE06": 1.59}, "below_conduction_band_in_HSE06_eV": 0.94}, {"transition": "(+2/+1)", "above_valence_band_eV": {"HSE06": 0.16}, "below_conduction_band_in_HSE06_eV": 2.37}], "parts_alone": {"v_O": {"stable_charges_in_HSE06": [2, 0], "charge_transition_levels": [{"transition": "(+2/0)", "above_valence_band_eV": {"HSE06": 1.63, "PBE0": 2.0, "r2SCAN": 0.67, "r2SCAN_in_the_large_cell": 0.66}, "below_conduction_band_in_HSE06_eV": 0.9}], "levels_of_metastable_charges_between": [{"transition": "(+2/+1)", "above_valence_band_eV": {"HSE06": 1.9, "PBE0": 2.27, "r2SCAN": 0.96, "r2SCAN_in_the_large_cell": 0.95}, "below_conduction_band_in_HSE06_eV": 0.63}, {"transition": "(+1/0)", "above_valence_band_eV": {"HSE06": 1.36, "PBE0": 1.73, "r2SCAN": 0.39, "r2SCAN_in_the_large_cell": 0.38}, "below_conduction_band_in_HSE06_eV": 1.17}]}, "H_i": {"stable_charges_in_HSE06": [1], "charge_transition_levels": []}}, "states": [{"method": "HSE06", "charge": 3, "stable_for_fermi_levels_eV": [0.0, 0.87], "net_spin_μB": 0, "structure": "One H lies between the sites, with 1 O at 0.97 Å. A 4-fold site of O is empty, 2.09 Å from the H. Of the host's other atoms, these have drawn together: O–Zn from 3.23 to 2.22 Å. Of the host's other atoms, these have drawn apart: O–Zn from 1.98 to 2.87 Å.", "energy_eV": {"HSE06": 548.478}, "of_which_Kumagai_Oba_correction_eV": 1.376, "nearest_atoms": ["H 0.00 -0.82 -0.64", "O 0.00 -0.96 -1.59", "Zn -1.76 -2.07 -1.35", "Zn 1.77 -2.07 -1.35", "Zn 0.00 -1.57 1.53", "Zn 0.00 0.93 -2.16", "O -1.61 -1.98 0.62", "O 1.61 -1.98 0.63", "Zn 1.98 1.98 1.42", "Zn -1.98 1.98 1.42"], "next_state_found": {"method": "HSE06", "higher_by_eV": {"HSE06": 0.11}, "net_spin_μB": 0, "structure": "One H lies between the sites, with 1 O at 0.96 Å. A 4-fold site of O is empty, 3.09 Å from the H. Of the host's other atoms, these have drawn together: O–Zn from 3.23 to 2.24 Å. Of the host's other atoms, these have drawn apart: Zn–O from 1.98 to 3.03 Å."}}, {"method": "HSE06", "charge": 2, "stable_for_fermi_levels_eV": null, "net_spin_μB": 1, "structure": "One H lies between the sites, with 1 O at 0.96 Å. A 4-fold site of O is empty, 2.72 Å from the H. Of the host's other atoms, these have drawn together: O–Zn from 3.23 to 2.17 Å. Of the host's other atoms, these have drawn apart: Zn–O from 1.98 to 3.10 Å. Its largest moments, in μB, are 0.29 on Zn, 0.11 on Zn and 0.10 on Zn.", "energy_eV": {"HSE06": 550.065}, "of_which_Kumagai_Oba_correction_eV": 0.63}, {"method": "HSE06", "charge": 1, "stable_for_fermi_levels_eV": [0.87, 2.53], "net_spin_μB": 0, "structure": "One H lies on a 4-fold site of O, with 3 Zn at 1.93 to 1.94 Å.", "energy_eV": {"HSE06": 550.226}, "of_which_Kumagai_Oba_correction_eV": 0.148, "nearest_atoms": ["H 0.00 0.00 0.09", "Zn 0.00 -1.87 0.56", "Zn -1.62 0.94 0.56", "Zn 1.63 0.94 0.56", "Zn 0.00 0.00 -2.42"]}], "search": {"charges_tried": [-1, 0, 1, 2, 3], "r2SCAN_relaxations_in_the_small_cell": 315, "r2SCAN_relaxations_in_the_main_cell": 30, "HSE06_relaxations": 9}, "host_crystal": {"lattice": "relaxed in r²SCAN", "primitive_cell_Å": ["3.2351 0.0000 0.0000", "-1.6176 2.8017 0.0000", "0.0000 0.0000 5.2112"], "atoms_Å": ["Zn 0.0000 1.8678 5.2096", "Zn 1.6176 0.9339 2.6040", "O 0.0000 1.8678 1.9767", "O 1.6176 0.9339 4.5823"], "static_permittivity_in_r2SCAN_xx_yy_zz": [8.8, 8.8, 9.7], "supercells": {"small": {"atoms": 72, "nearest_image_Å": 10}, "main": {"atoms": 140, "nearest_image_Å": 12.4, "matrix": [[2, 4, -1], [1, -3, -1], [-4, -3, -1]], "k_point": [0.23, -0.23, 0.25]}, "large": {"atoms": 280, "nearest_image_Å": 16}}}, "notes_on_the_results": {"notes_with_values_in_HSE06_unless_they_name_another_method": ["v_O–H_i(+1) is simply that atom on the vacancy's site."]}, "run_times": ["search of many r²SCAN relaxations, four at a time, in the small cell, 10 runs (71 to 73 atoms): 297 to 1,119 s each on 16 vCPUs (AMD EPYC, Intel Xeon).", "r²SCAN relaxation, in the main cell, 31 runs: 40 to 271 s each on 8 vCPUs (AMD EPYC, Intel Xeon).", "HSE06 band edges, in the primitive cell (4 atoms): 8 s on 32 vCPUs (AMD EPYC).", "r²SCAN band edges, in the primitive cell, 2 runs (4 atoms): 5 to 10 s each on 32 vCPUs (AMD EPYC).", "HSE06 relaxation, in the main cell, 10 runs: 5 to 10 s each on one H100.", "r²SCAN relaxation, in the large cell: 57 s on 32 vCPUs (AMD EPYC).", "r²SCAN relaxation, in the large cell, 2 runs: 5 s each on one H100.", "PBE0 relaxation, in the main cell, 3 runs: 5 to 6 s each on one H100.", "PBE0 band edges, in the primitive cell (4 atoms): 7 s on 32 vCPUs (AMD EPYC)."]}